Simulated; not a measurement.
{"formula": "MgRh3In3", "space_group": "R-3m", "property": "magnetic ground state among collinear orders", "method": {"name": "r²SCAN", "program": "dft", "known_error": "On metals with no moment on V to Ni or in an f shell in our tests, it told rightly whether a magnet has a net moment or is an antiferromagnet in 4 of 7, gave moments to 7 of 18 that have no magnetic order, and made weak magnets' moments several times too large. Its competing phases and elements may have used one too. Put on one zero, their energies agreed within 0.13 meV per atom in nine of ten, but about one magnetic run in fifty ended in another state."}, "notes": ["The moments are spins alone, and a site's is that within a sphere whose radius is about 0.4 of its atom's shortest bond.", "The polarisation is averaged over about 0.1 eV."], "caution": "Some of these results are doubtful; see the notes after them.", "values": {"magnetic_order": "ferromagnetic", "kind_of_order_is_decided_in_this_method": true, "net_moment_μB_per_formula_unit": 0.51, "magnetisation_T": 0.047, "site_moments_μB": {"Rh": 0.16}, "spin_polarisation_at_fermi_level_percent": 24, "list_of_orders": [{"order": "parallel spins", "energy_meV_per_magnetic_atom": 0}, {"order": "no moments", "energy_meV_per_magnetic_atom": 4.1}]}, "structure": {"cell": {"a": 8.947, "c": 5.457}, "sites": [["Mg", "3a", 0, 0, 0], ["Rh", "9d", 0.5, 0, 0.5], ["In", "9e", 0.5, 0, 0]], "relaxed_in": "r²SCAN", "starting_structure": "a calculated one from the Alexandria database"}, "ground_state": {"method": "r²SCAN", "program": "dft", "energy_above_hull_meV_per_atom": 17}, "notes_on_the_results": {"notes": ["By their coarse meshes of k-points, the list's energies can be several meV off.", "DFT often gives a metal weak moments that the real one lacks, so this one's may not be real.", "This is the lowest state found from seven collinear starts. The list's distances and energies, per Rh, are from rougher runs with fewer k-points, on the structure relaxed from parallel spins. With the full k-points, and relaxed only where that promised a gain, the best other state lies 5.2 meV per Rh higher."]}}